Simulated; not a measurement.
{"formula": "Ru2AlAs", "space_group": "P4/mmm", "property": "electric field gradients and quadrupole couplings", "method": {"name": "r²SCAN", "program": "dft", "known_error": "In our tests on 74 crystals, 83 quadrupole couplings of various elements lay typically 10% from the measured ones, and within 25% four times in five, though small ones can be far off."}, "notes": ["The gradients are for atoms at rest. Vzz is the tensor's principal value of largest size. A coupling is the size of eQVzz/h, for the isotope's tabulated quadrupole moment Q (Stone, IAEA, INDC(NDS)-0833, 2021)."], "caution": "Some of these results are doubtful; see the notes after them.", "values": {"sites": {"Ru": {"Vzz_1e21_V_per_m2": -5.38, "asymmetry": 0.33, "isotope": "101Ru", "quadrupole_coupling_size_MHz": 59.8, "highest_NQR_line_MHz": 17.6}, "Al": {"Vzz_1e21_V_per_m2": -1.3, "asymmetry": 0.0, "isotope": "27Al", "quadrupole_coupling_size_MHz": 4.59, "highest_NQR_line_MHz": 1.38}, "As": {"Vzz_1e21_V_per_m2": -1.26, "asymmetry": 0.0, "Vzz_axis": "along c", "isotope": "75As", "quadrupole_coupling_size_MHz": 9.48, "highest_NQR_line_MHz": 4.74}}}, "structure": {"cell": {"a": 4.223, "c": 3.023}, "sites": [["Ru", "2e", 0, 0.5, 0.5], ["Al", "1a", 0, 0, 0], ["As", "1c", 0.5, 0.5, 0]], "relaxed_in": "r²SCAN", "starting_structure": "a calculated one from the Alexandria database"}, "ground_state": {"method": "r²SCAN", "program": "dft", "energy_above_hull_meV_per_atom": 123, "magnetic_order": "none"}, "notes_on_the_results": {"notes": ["At As, a coarser mesh of k-points changes the gradient by 7%.", "By Löwdin's projections, As's p orbital along the axis of Vzz holds 1.09 electrons, and the two across it 1.09 each on average. These counts move charge from anions to cations, so they compare only between sites with like neighbours, and to about 0.03 electron. In our tests an imbalance of under 0.2 electron followed the gradient poorly.", "At Ru and Al, a coarser mesh of k-points may change the gradient by up to a quarter, or by 0.04 × 10²¹ V/m² where it is small."]}, "run_times": {"this_property": ["r²SCAN single point with electric field gradients (4 atoms, 18,050 k-points): 15 s on 16 vCPUs (AMD EPYC).", "r²SCAN single point with electric field gradients (4 atoms, 7,056 k-points): 12 s on 4 vCPUs (AMD EPYC).", "r²SCAN single point (4 atoms, 3,630 k-points): 9 s on 4 vCPUs (AMD EPYC).", "Together these used 5.4 vCPU-minutes."]}}